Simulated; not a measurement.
{"formula": "BaMg2AgAu4", "space_group": "R-3m", "property": "Mössbauer parameters", "of": {"nucleus": "197Au"}, "method": {"name": "r²SCAN", "program": "dft", "known_error": "Those of linear gold(I) were 11 to 38% too small, and those of square-planar gold(III) up to 1.9 mm/s off, most of all where the measured one is near zero."}, "notes": ["Spin–orbit coupling is left out, which can move the gradients at and beside Au. In our tests it moved some heavy elements' by next to nothing, and Bi's in Bi₂Se₃ by over half.", "The line was fitted to shifts from −1.47 to +2.45 mm/s, so one outside that range may be further off."], "structure": {"cell": {"a": 4.619, "c": 29.192}, "sites": [["Ba", "3a", 0, 0, 0], ["Mg", "6c", 0, 0, 0.2273], ["Ag", "3b", 0, 0, 0.5], ["Au", "6c", 0, 0, 0.127], ["Au", "6c", 0, 0, 0.4055]], "relaxed_in": "r²SCAN", "starting_structure": "a calculated one from the Alexandria database"}, "values": {"sites": {"Au1": {"isomer_shift_mm_per_s": null, "quadrupole_splitting_mm_per_s": 0.98, "Vzz_1e21_V_per_m2": 9.25, "asymmetry": 0, "Vzz_axis": "along c (towards a neighbouring Mg)"}, "Au2": {"isomer_shift_mm_per_s": null, "quadrupole_splitting_mm_per_s": -0.39, "Vzz_1e21_V_per_m2": -3.64, "asymmetry": 0, "Vzz_axis": "along c (towards a neighbouring Ag)"}}}, "ground_state": {"method": "r²SCAN", "program": "dft", "energy_above_hull_meV_per_atom": 105, "magnetic_order": "none"}, "notes_on_the_results": {"notes": ["The parameters are for atoms at rest. Velocities are for the γ ray of 77.3 keV. The splitting has the sign of eQVzz, for the ground level's tabulated quadrupole moment Q of +547 mb (Stone, IAEA, INDC(NDS)-0833, 2021). A site's number counts its element's sites in the structure's order.", "At Au1 the isomer shift comes out as +4.16 mm/s.", "At Au2 the isomer shift comes out as +5.94 mm/s.", "By Löwdin's projections in the DFT code, Au1's d orbitals hold 9.83 electrons, and dxy + dx²−y² − (dxz + dyz)/2 − dz² is 0.00, with z along the axis of Vzz; Au2's d orbitals hold 9.78 electrons, and dxy + dx²−y² − (dxz + dyz)/2 − dz² is 0.00, with z along the axis of Vzz. These counts move charge from anions to cations, so they compare only between sites with like neighbours, and to about 0.03 electron. A positive imbalance makes Vzz more positive, but uneven p orbitals, which aren't counted, often outweigh it.", "The isomer shift is against a source in Pt, from the density at the nucleus by a straight line that is fitted to the measured shifts of 12 sites. It misses those by nearly a fifth of their range, so the shift isn't given as a value."]}, "run_times": {"this_property": ["r²SCAN single point with electric field gradients (8 atoms, 2,700 k-points): 84 s on 4 vCPUs (Intel Xeon).", "r²SCAN single point with electric field gradients on a coarser k-mesh as a check (8 atoms, 1,323 k-points): 94 s on 4 vCPUs (Intel Xeon).", "r²SCAN single point (8 atoms, 578 k-points): 64 s on 4 vCPUs (Intel Xeon).", "Together these used 16 vCPU-minutes."]}}